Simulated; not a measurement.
{"formula": "RaPu(PO4)2", "space_group": "C2/c", "property": "relaxed structure and formation energy", "method": {"name": "r²SCAN", "program": "dft", "known_error": "On compounds of Pa to Cm in our tests, with or without rVV10, it missed over 50 measured formation enthalpies by 0.07 to 0.08 eV per atom and 147 volumes by 2.2% on average."}, "notes": ["DFT took every step of the relaxation. No distortion of lower symmetry was looked for, except any that an order of spins or orbitals brings, so the crystal may be unstable against one.", "The values with spin–orbit coupling rest on a further run, with no atom moved and the spins started along c. All the others leave it out. With Pa to Cm we haven't tested the coupling's effect on the formation energy against measurement, and it can differ much between functionals and between programs.", "The hull is built from a list of measured and predicted phases of these elements, in the same method. Most of those were relaxed by a learned potential and then loosely by DFT, which in a few left the potential's cell as it was.", "In our tests the cohesive energies of Th to Cm missed by up to 1 eV per atom.", "The density takes Pu's mass number as 244.", "A label such as O1 counts that element's sites, in the structure's order.", "Our list of phases has no other structure of this formula, so none was compared.", "Nearly all the compounds of Ra from which the hull is built are copies of like elements' compounds, so a missing competing phase is likelier than usual.", "A partly filled 5f shell has several states in r²SCAN, and a calculation can end in one that is up to 0.1 eV per atom above the lowest, with another gap and another ranking of the magnetic orders.", "The moments on plutonium are the spins alone, without the orbital moment, which opposes the spin and is usually as large or larger. The real moments on plutonium, and their order, may be quite different, or they may vanish.", "Radium and plutonium have no stable isotopes, so this crystal is radioactive.", "With spin–orbit coupling a gap in r²SCAN is usually too narrow, so it needn't be nearer the real one than the gap without.", "r²SCAN can choose the wrong magnetic order, or give one to a crystal that really has none."], "caution": "Some of these results are doubtful; see the notes after them.", "values": {"formation_energy_eV_per_atom": -3.032, "energy_above_hull_meV_per_atom": 0, "cohesive_energy_eV_per_atom": 5.88, "band_gap_eV": 1.64, "gap_is_direct": true, "least_direct_gap_eV": 1.64, "density_g_per_cm3": 6.81, "volume_Å3_per_atom": 13.41, "magnetic_order": "ferromagnetic", "kind_of_order_is_decided_in_this_method": false, "net_moment_μB_per_formula_unit": 4.0, "formation_energy_with_spin_orbit_eV_per_atom": -3.039, "band_gap_with_spin_orbit_eV": 1.49, "dimensions_of_bonding": 3, "is_polar": false, "nearest_neighbours_Å": {"P–O": 1.54, "Pu–O": 2.32, "Ra–O": 2.88}, "neighbours": {"Ra": "14 O at 2.88 to 3.44 Å", "Pu": "8 O at 2.32 to 2.42 Å", "P": "4 O (3 at 1.54 and 1 at 1.55 Å)", "O1": "1 P at 1.54 Å, 1 Pu at 2.42 Å and 1 Ra at 2.88 Å", "O2 and O3": "1 P at 1.54 Å, 1 Pu at 2.32 to 2.34 Å and 2 Ra at 3.03 to 3.44 Å", "O4": "1 P at 1.55 Å, 1 Pu at 2.41 Å and 2 Ra at 2.98 and 3.05 Å"}, "shortest_distances_of_other_pairs_Å": {"Ra–P": 3.67}, "lowest_mixture_of_other_formulas": [{"formula": "Pu2O(PO4)2", "space_group": "Cmce", "share_of_atoms": 0.542, "formation_energy_eV_per_atom": -2.954, "structure_is_by_analogy": true}, {"formula": "Ra2P2O7", "space_group": "Pnma", "share_of_atoms": 0.458, "formation_energy_eV_per_atom": -2.963, "structure_is_by_analogy": true}], "energy_above_that_mixture_meV_per_atom": -73}, "structure": {"cell": {"a": 13.083, "b": 5.364, "c": 9.398, "beta": 102.59}, "sites": [["Ra", "4c", 0.25, 0.25, 0], ["Pu", "4e", 0, 0.1786, 0.25], ["P", "8f", 0.0879, 0.2614, 0.6125], ["O", "8f", 0.0273, 0.1833, 0.9075], ["O", "8f", 0.1083, 0.4825, 0.1861], ["O", "8f", 0.1212, 0.276, 0.4648], ["O", "8f", 0.1488, 0.0502, 0.7074]], "relaxed_in": "r²SCAN", "before_relaxation": {"source": "a guess, made by putting other elements into another crystal's structure, with its cell estimated from like compounds, by learned potentials and a fit to DFT's volumes", "space_group": "C2/c", "cell": {"a": 12.988, "b": 5.412, "c": 9.505, "beta": 102.36}, "sites": [["Ra", "4c", 0.25, 0.25, 0], ["Pu", "4e", 0, 0.1824, 0.25], ["P", "8f", 0.0883, 0.2639, 0.6111], ["O", "8f", 0.0296, 0.1798, 0.9093], ["O", "8f", 0.1064, 0.4795, 0.1837], ["O", "8f", 0.1221, 0.2859, 0.4642], ["O", "8f", 0.1534, 0.0588, 0.7063]]}}, "notes_on_the_results": {"notes": ["The lowest orders that were compared lie within 1 meV per magnetic atom of each other, so in this method the crystal would order only below about 10 K, if at all, unless other pairs of spins couple more strongly.", "Through its 14 O, Ra shares faces with 2 Pu, edges with 6 Ra, 4 Pu and 6 P, and corners with 2 P. Through its 8 O, Pu shares faces with 2 Ra, edges with 4 Ra and 2 P, and corners with 4 P. Through its 4 O, P shares edges with 3 Ra and 1 Pu, and corners with 1 Ra and 2 Pu.", "The formation energy is relative to bcc Ra, distorted δ-Pu (not its usual form, antiferromagnetic in r²SCAN, unlike the real metal), black P (measured enthalpies usually start from red P or else from white P, which lies higher) and O₂ molecules.", "The relaxed crystal is itself among the listed phases, one built by analogy with a form of BaNpP₂O₈.", "The magnetic order is undecided, since the lowest states are too close to rank with confidence.", "The band gap is direct, at the zone-boundary point k = (1, 0, 0). Both edges of the gap belong to the majority spin. The conduction bands are as low at a point near k = (1, 0.2, 0), to within 0.01 eV. r²SCAN puts the filled 5f levels of plutonium too high and the empty ones too low, so the real gap may be much wider than r²SCAN's, as it was by 1.5 to 2 eV in our tests of three dioxides. Here k is in the reciprocal axes of the conventional cell."]}, "run_times": {"relaxation_and_ground_state": ["r²SCAN single point, 3 runs (24 atoms, 30 k-points, spin-polarised): from 54 s (light settings) to 1.9 min on 4 vCPUs (Intel Xeon), summing to 4.6 min.", "r²SCAN single point, 13 runs (spin-polarised): from 16 s (24 atoms, 48 k-points, light settings) to 2.9 min (48 atoms, 60 k-points) on 16 vCPUs, summing to 13 min.", "r²SCAN relaxation (24 atoms, 30 k-points, spin-polarised, 10 steps): 3.1 min on 16 vCPUs (Intel Xeon).", "r²SCAN single point with band energies, 3 runs (24 atoms, spin-polarised): from 28 s (120 k-points, bands at 13 k-points) to 74 s (120 k-points, bands at 78 k-points) on 16 vCPUs, summing to 2.3 min.", "r²SCAN+SOC single point with band energies, 2 runs (24 atoms, 24 k-points): 71 s (bands at 13 k-points) and 22 min (with a search for the band edges over many further k-points) on 16 vCPUs.", "Together these used 11 vCPU-hours."]}}